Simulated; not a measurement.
{"formula": "K2YF5", "space_group": "Pnma", "property": "Seebeck coefficient against doping and temperature", "of": {"carriers": "holes"}, "method": {"name": "Boltzmann equation at a constant relaxation time, on r²SCAN's bands with spin–orbit coupling", "program": "The DFT code and BoltzTraP2 26.3.1", "known_error": "In our only tests with gaps over 1 eV in r²SCAN, on three oxides and TiCoSb, whose gaps reach 2.2 eV, it fell short of all 14 measured coefficients, typically by a third. Our checks add no k-points between the lines that a note describes, so a value can occasionally be off by several times what they show, above all where many bands cross near an edge, as in a supercell."}, "notes": ["Each mass is that of one parabolic band with as many holes and the same conductivity or Seebeck coefficient.", "The values without an axis are for grains of all orientations side by side.", "While one sign of carrier conducts, the coefficient depends on how the relaxation time changes with energy, and not on its length. The second set of values has scattering in proportion to the density of states, which in doped crystals missed measurements by more, nearly always falling short, and sometimes had the wrong sign.", "Doping only moves the Fermi level in the static crystal's bands, which is crude at 10²¹ per cm³. Phonon drag and polarons are left out, and whether the crystal can be so doped or so heated isn't calculated.", "The remaining notes are on the crystal's structure and ground state.", "The gap of a halide in r²SCAN is typically 25 to 35% too narrow, by our tests."], "caution": "Some of these results are doubtful; see the notes after them.", "structure": {"cell": {"a": 10.723, "b": 7.244, "c": 6.563}, "sites": [["K", "8d", 0.1709, 0.0035, 0.0359], ["Y", "4c", 0.003, 0.25, 0.5652], ["F", "4c", 0.0122, 0.25, 0.8978], ["F", "4c", 0.1683, 0.25, 0.3705], ["F", "4c", 0.3063, 0.25, 0.8383], ["F", "8d", 0.0761, 0.5351, 0.649]], "relaxed_in": "r²SCAN", "starting_structure": "a measured one from the Crystallography Open Database"}, "values": {"net_doping_per_cm3": [1e+18, 1e+19, 1e+20, 1e+21], "seebeck_coefficient_microvolt_per_K": {"300 K": [790, 592, 393, 193], "600 K": [836, 638, 439, 240], "900 K": [870, 672, 473, 274]}, "seebeck_coefficient_with_scattering_by_density_of_states_microvolt_per_K": {"300 K": [772, 574, 376, 183], "600 K": [833, 634, 436, 238], "900 K": [868, 669, 471, 272]}, "seebeck_coefficient_by_axis_microvolt_per_K": {"a": {"300 K": [781, 583, 384, 181], "600 K": [816, 617, 418, 217], "900 K": [846, 648, 449, 249]}, "b": {"300 K": [842, 644, 447, 259], "600 K": [902, 704, 506, 306], "900 K": [919, 720, 522, 322]}, "c": {"300 K": [813, 614, 416, 218], "600 K": [865, 666, 468, 269], "900 K": [902, 704, 505, 307]}}, "conductivity_over_relaxation_time_1e18_per_ohm_m_s": {"300 K": [0.0014, 0.014, 0.14, 1.3], "600 K": [0.00081, 0.0081, 0.081, 0.76], "900 K": [0.00056, 0.0056, 0.055, 0.53]}, "conductivity_over_relaxation_time_by_axis_1e18_per_ohm_m_s": {"a": {"300 K": [0.0035, 0.034, 0.34, 3.1], "600 K": [0.0017, 0.017, 0.17, 1.6], "900 K": [0.0011, 0.011, 0.11, 1.0]}, "b": {"300 K": [0.00044, 0.0044, 0.044, 0.42], "600 K": [0.00043, 0.0043, 0.043, 0.43], "900 K": [0.00039, 0.0039, 0.039, 0.39]}, "c": {"300 K": [0.00037, 0.0037, 0.037, 0.35], "600 K": [0.00026, 0.0026, 0.026, 0.25], "900 K": [0.0002, 0.002, 0.02, 0.2]}}, "fermi_level_below_the_valence_band_top_eV": {"300 K": [-0.19, -0.13, -0.07, -0.01], "600 K": [-0.43, -0.31, -0.19, -0.07], "900 K": [-0.69, -0.51, -0.33, -0.15]}, "conductivity_mass_in_electron_masses": {"300 K": [20, 20, 20, 22], "600 K": [35, 35, 35, 37], "900 K": [51, 51, 51, 53]}, "seebeck_mass_in_electron_masses": {"300 K": [10, 10, 9.9, 9.0], "600 K": [7.1, 7.1, 7.1, 6.7], "900 K": [6.1, 6.1, 6.1, 6.0]}, "highest_power_factor_over_relaxation_time_1e10_W_per_m_K2_s": {"300 K": 4.8, "600 K": 4.3, "900 K": 4.0}, "doping_at_that_power_factor_per_cm3": {"300 K": 1e+21, "600 K": 1e+21, "900 K": 1e+21}, "seebeck_coefficient_at_that_power_factor_microvolt_per_K": {"300 K": 193, "600 K": 240, "900 K": 274}, "gap_of_these_bands_eV": 7.9}, "ground_state": {"method": "r²SCAN", "program": "dft", "energy_above_hull_meV_per_atom": 0, "magnetic_order": "none"}, "notes_on_the_results": {"notes": ["The holes are so heavy that they may hop rather than move in bands, which the calculation assumes.", "The bands have a gap of 7.90 eV, against a gap of 7.90 eV without spin–orbit coupling.", "Within 0.3 eV of their top, the valence bands have maxima at Γ (one valley), at the zone-boundary point k = (0, 0, 0.5) (one valley, 0.02 eV lower), at the zone-boundary point k = (0, 0.5, 0.5) (one valley, shared by 2 bands, 0.08 eV lower), at the zone-boundary point k = (0.5, 0, 0) (one valley, shared by 2 bands, 0.16 eV lower) and further off at other points. Here k is in the reciprocal axes of the conventional cell. Valleys with a barrier of under 15 meV between them count as one. Where two bands cross, the interpolation can make the crossing look like a valley.", "The sums count the calculated bands' states within 1.2 eV of the band edges, with BoltzTraP2's limit on the Fermi function's argument (fd._FD_XMAX) set to 60. For the second set, our script finds the mean squared velocity at each energy in bins of 0.005 meV, on up to eight randomly shifted k-meshes.", "BoltzTraP2 interpolated the bands from 166 k-points that symmetry leaves distinct, and misses further points near the edges by about 1 meV. The crystal's lattice planes lie up to 10.7 Å apart, so each k-point near a band edge was put on a line of 12 across the zone, at right angles to those planes. As a check, the sums were repeated with lines of half as many, and with a Fourier series that is smoother from one line to the next, each time with other random shifts. That changes the given tables of Seebeck coefficients and conductivities by 4% or less, with a coefficient's size taken as at least 86 μV/K and at most 500.", "The highest power factor is sought among the dopings of 10¹⁷ to 10²¹ per cm³ that give the coefficient the carriers' own sign, and leave the Fermi level within 0.5 eV of the gap. At 300, 600 and 900 K it is still rising at one of those limits."]}, "run_times": {"this_property": ["r²SCAN+SOC single point with band energies, 3 runs (32 atoms, 24 k-points): from 32 s (bands at 5 k-points) to 79 s (bands at 24 k-points) on 16 vCPUs, summing to 2.5 min.", "r²SCAN+SOC single point with band energies (32 atoms, 24 k-points, bands at 117 k-points): 4.8 min on 16 vCPUs (Intel Xeon).", "BoltzTraP2, band interpolation and Boltzmann transport, 3 runs (32 atoms, 48 bands): from 72 s to 85 s (both of those: 166 irreducible k-points) on 4 vCPUs (Intel Xeon), summing to 3.9 min.", "BoltzTraP2, band interpolation and search for valleys (32 atoms, 48 bands, 55 irreducible k-points): 3 s on 4 vCPUs (Intel Xeon).", "Together these used 2.2 vCPU-hours."]}}